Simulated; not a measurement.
{"formula": "Ac3NpO6Cl3", "space_group": "P6_3/m", "property": "relaxed structure and formation energy", "method": {"name": "r²SCAN", "program": "dft", "known_error": "On compounds of Pa to Cm in our tests, with or without rVV10, it missed over 50 measured formation enthalpies by 0.07 to 0.08 eV per atom and 147 volumes by 2.2% on average."}, "notes": ["A learned potential took the relaxation's first steps, and DFT finished it. No distortion of lower symmetry was looked for, except any that an order of spins or orbitals brings, so the crystal may be unstable against one.", "The values with spin–orbit coupling rest on a further run, with no atom moved and the spins started along c. All the others leave it out. With Pa to Cm we haven't tested the coupling's effect on the formation energy against measurement, and it can differ much between functionals and between programs.", "The hull is built from a list of measured and predicted phases of these elements, in the same method. Most of those were relaxed by a learned potential and then loosely by DFT, which in a few left the potential's cell as it was.", "In our tests the cohesive energies of Th to Cm missed by up to 1 eV per atom.", "Our list of phases has no other structure of this formula, so none was compared.", "A partly filled 5f shell has several states in r²SCAN, and a calculation can end in one that is up to 0.1 eV per atom above the lowest, with another gap and another ranking of the magnetic orders.", "The moments on neptunium are the spins alone, without the orbital moment, which opposes the spin and is usually as large or larger. The real moments on neptunium, and their order, may be quite different, or they may vanish.", "Actinium and neptunium have no stable isotopes, so this crystal is radioactive.", "r²SCAN can choose the wrong magnetic order, or give one to a crystal that really has none."], "caution": "Some of these results are doubtful; see the notes after them.", "values": {"formation_energy_eV_per_atom": -3.409, "energy_above_hull_meV_per_atom": 0, "cohesive_energy_eV_per_atom": 6.17, "band_gap_eV": 1.45, "gap_is_direct": false, "least_direct_gap_eV": 1.51, "density_g_per_cm3": 7.81, "volume_Å3_per_atom": 18.32, "magnetic_order": "antiferromagnetic", "kind_of_order_is_decided_in_this_method": false, "net_moment_μB_per_formula_unit": 0.0, "formation_energy_with_spin_orbit_eV_per_atom": -3.426, "band_gap_with_spin_orbit_eV": 1.36, "dimensions_of_bonding": 3, "is_polar": false, "nearest_neighbours_Å": {"Np–O": 2.08, "Ac–O": 2.54, "Ac–Cl": 3.11}, "neighbours": {"Ac": "6 O (2 at 2.54, 2 at 2.64 and 2 at 2.78 Å) and 4 Cl (1 at 3.11, 1 at 3.15 and 2 at 3.19 Å)", "Np": "6 O at 2.08 Å [NpO₆ trigonal prism]", "O": "1 Np at 2.08 Å and 3 Ac (1 at 2.54, 1 at 2.64 and 1 at 2.78 Å)", "Cl": "4 Ac (1 at 3.11, 1 at 3.15 and 2 at 3.19 Å)"}, "shortest_distances_of_other_pairs_Å": {"Ac–Np": 3.8}, "lowest_mixture_of_other_formulas": [{"formula": "AcOCl", "space_group": "P4/nmm", "share_of_atoms": 0.692, "formation_energy_eV_per_atom": -3.519, "structure_is_from": "the Materials Project"}, {"formula": "NpO3", "space_group": "I4/mcm", "share_of_atoms": 0.308, "formation_energy_eV_per_atom": -2.971, "structure_is_by_analogy": true}], "energy_above_that_mixture_meV_per_atom": -59}, "structure": {"cell": {"a": 9.794, "c": 5.732}, "sites": [["Ac", "6h", 0.4026, 0.0897, 0.25], ["Np", "2c", "1/3", "2/3", 0.25], ["O", "12i", 0.1584, 0.5219, 0.014], ["Cl", "6h", 0.0529, 0.8075, 0.25]], "relaxed_in": "r²SCAN", "before_relaxation": {"source": "a guess, made by putting other elements into another crystal's structure, and relaxing or resizing it with learned potentials", "space_group": "P6_3/m", "cell": {"a": 9.822, "c": 5.751}, "sites": [["Ac", "6h", 0.4032, 0.0884, 0.25], ["Np", "2c", "1/3", "2/3", 0.25], ["O", "12i", 0.158, 0.5226, 0.0151], ["Cl", "6h", 0.053, 0.8062, 0.25]]}}, "notes_on_the_results": {"notes": ["The lowest orders that were compared lie within 1 meV per magnetic atom of each other, so in this method the crystal would order only below about 10 K, if at all, unless other pairs of spins couple more strongly.", "Through its 6 O and 4 Cl, Ac shares faces with 4 Ac, edges with 4 Ac and 3 Np, and corners with 4 Ac. Through its 6 O, Np shares edges with 9 Ac.", "The formation energy is relative to fcc Ac, α-Np, O₂ molecules and Cl₂ molecules.", "The relaxed crystal is itself among the listed phases, one built by analogy with a form of Ce₃TaO₆Cl₃.", "The magnetic order is undecided, since the lowest states are too close to rank with confidence.", "The band gap is indirect, from H to A. The least direct gap lies at H. r²SCAN puts the filled 5f levels of neptunium too high and the empty ones too low, so the real gap may be much wider than r²SCAN's, as it was by 1.5 to 2 eV in our tests of three dioxides."]}, "run_times": {"relaxation_and_ground_state": ["The learned potential PET-OMat, first guess at the structure, which DFT may not use (26 atoms): 12 s on 4 vCPUs (AMD EPYC).", "r²SCAN single point, 9 runs (spin-polarised): from 18 s (26 atoms, 4×4×4 k-mesh, light settings) to 3.8 min (52 atoms, 32 k-points, light settings) on 16 vCPUs (AMD EPYC), summing to 13 min.", "r²SCAN single point, 3 runs (26 atoms, 36 k-points, light settings): from 13 s to 4.1 min (spin-polarised) on 4 vCPUs (AMD EPYC), summing to 5.1 min.", "r²SCAN single point, 3 runs (52 atoms, 32 k-points, spin-polarised, light settings): 4.2 to 11 min each on 32 vCPUs, summing to 19 min.", "r²SCAN relaxation (26 atoms, 36 k-points, spin-polarised, 6 steps): 1.8 min on 16 vCPUs (AMD EPYC).", "r²SCAN single point with band energies, 4 runs (26 atoms, spin-polarised): from 28 s (16 k-points, bands at 10 k-points) to 2.1 min (112 k-points, bands at 54 k-points) on 16 vCPUs (AMD EPYC), summing to 5.0 min.", "r²SCAN+SOC single point with band energies (26 atoms, 16 k-points, bands at 10 k-points): 2.5 min on 16 vCPUs (AMD EPYC).", "Together these used 17 vCPU-hours."]}}